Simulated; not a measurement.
{"fragment": "O", "formula": "O", "covered_by": "O*, 8 in the cell, or 5.0 a nm²", "face": "Ir(111)", "about": "Part of a network of reactions for the thermal atomic layer deposition of Ir on itself. The slab was cut from the crystal at rev-vdW-DF2's lattice (a = 3.859 Å), and is 11.1 Å thick, with its lowest 67% of atoms held. In rev-vdW-DF2's tests of this slab with Cl, CO and an adatom, a finer k-mesh than the energies' moved an energy of adsorption by up to 0.02 eV (1.0%), a wider cell (where the site was the same) by 0.05 eV (2.3%), and more held layers by 0.06 eV (2.9%), where the percentages are of those energies' mean size.", "method": "Plane-wave PAW DFT in our DFT code. rev-vdW-DF2 made the structures and vibrations, from starts that learned potentials proposed, and r²SCAN+rVV10, optB88-vdW and RPBE are single points on those structures. optB88-vdW is close kin to rev-vdW-DF2, so their agreement shows little. RPBE has no dispersion, so it binds large fragments too weakly, to the slab and to each other. A star marks what is adsorbed. Energies are electronic, with no zero-point energy unless they say so. PET-MAD ran with D3 dispersion. The slab is Ir150, with its lowest 100 atoms held, in a cell of 1.61 nm² by 25 Å, with a dipole correction. Its k-mesh is 2×2 shifted for structures and 3×3 shifted for energies, which are extrapolated from a Gaussian smearing of 0.2 eV. Each energy had a search for lower electronic states. rev-vdW-DF2's also tested for a magnet, and the other methods have spin only where it found one. In a bond or a structure the slab's atoms are marked (s) and the layer's (l), and z is from the slab's highest atom under the layer alone. Atoms count as bonded within 1.22 times the sum of their covalent radii plus 0.1 Å, and hollows of different stacking aren't told apart. Wavenumbers are with the slab held still, so by the reduced mass the stretch of a bond to one of its atoms is too low, by up to about half where that atom is much the lighter. The layer is held still too, so the stretch of a heavy atom's bond to one of its light atoms can be several times too low. The layer's copies are spectators, and whatever the equation names is added to them. Every structure has that same count, which stay whole on the slab but are arranged anew, and its energy is taken against the layer alone, as its own search arranged it, which needn't be the lowest way. What is added can squeeze the spectators into the rest of a small cell, which can cost more than on a wide face at this coverage. Only a metal atom that is added, bare or in a complex, may bond to spectators, and not if one of its ligands is their like. Any other bond to one counts as another species, and so as another step. Whether such a layer would form, or last at a process's temperature, isn't tested here.", "the_layer_alone_in_rev-vdW-DF2": {"copies_by_their_bonds": {"O to 3 Ir": 8}}, "known_errors": ["Against 9 binding energies of H, O and small molecules on Ru, Rh and Ir, derived from measurements, the mean absolute error was 0.33 eV (29% of the mean size) in rev-vdW-DF2, 0.49 (43%) in r²SCAN+rVV10, 0.33 (29%) in optB88-vdW and 0.29 (25%) in RPBE. In rev-vdW-DF2, all of them were too strong. RPBE's error is mostly that of NH₃ and two alkanes, which it binds too weakly or not at all. In rev-vdW-DF2, 7 differences between them of over 0.2 eV (0.61 on average) were 25% off, and 100% had the right sign. So rev-vdW-DF2 missed our pass mark (0.2 eV and 25%, with differences under 50% off and 85% right in sign). Trends between faces are barely tested. No measured case had a halogen, a precursor or a large ligand, or was on Mo or a compound.", "That check is of clean faces. Among spectators only two values were checked, water's binding among O on Ru and CO's barrier to burning among O on Rh (with 0.44 of a layer, against the measured 0.5), and the mean absolute error was 0.18 eV (20% of the mean size) in rev-vdW-DF2, 0.33 (37%) in r²SCAN+rVV10, 0.18 (21%) in optB88-vdW and 0.27 (30%) in RPBE. These are too few for a pass.", "A lower arrangement may exist. A fragment that is no step's reactant has seldom had such a start.", "Of 161 random states and tops on covered faces, a search twice as long from another seed found one lower by over 0.1 eV for 29 (18%), by 1.12 eV at most, and only a higher one for 25. It found one for 1 of the 2 that had none.", "In 14 random cases with no spin in the narrower cells, VASP's r²SCAN+rVV10 gave the saddles' heights over their two ends within 0.008 eV of this program's on average (1.0% of their mean size), and 0.04 eV at worst."], "search": "The learned potential PET-MAD relaxed 56 starts, and then 32 changes to the lowest. Another learned potential relaxed the lowest again. DFT relaxed 4 of the proposed structures.", "reaction": "H2O(g) → O* + H2(g)", "its_energy_eV": {"covered": {"rev-vdW-DF2": 0.77, "r²SCAN+rVV10": 0.7, "optB88-vdW": 0.73, "RPBE": 1.22, "range": "0.52 eV, 61% of their mean size (0.07 eV without RPBE)", "signs": "agree"}, "clean": {"rev-vdW-DF2": 0.44, "r²SCAN+rVV10": 0.42, "optB88-vdW": 0.4, "RPBE": 0.85}}, "rise_from_the_clean_face_eV": {"rev-vdW-DF2": 0.32, "r²SCAN+rVV10": 0.28, "optB88-vdW": 0.33, "RPBE": 0.38, "range": "0.10 eV, 31% of their mean size (0.05 eV without RPBE)", "signs": "agree"}, "in_rev-vdW-DF2": {"bonded": "O to 3 Ir", "bonded_on_the_clean_face": "O to 3 Ir", "bonds_to_the_slab_Å": {"O1–Ir(s)": [2.02, 2.05, 2.08]}, "bader_charge_e": -0.75, "work_function_eV": {"the_layer_alone": 6.11, "with_it": 6.14}, "wavenumbers_cm-1": "357 364 497", "to_the_nearest_spectators_Å": ["O1–O(l) 2.85", "O1–O(l) 4.73", "O1–O(l) 4.79"], "structure_Å": "O1 0.00 0.00 1.22; Ir(s) 0.09 -1.68 -0.01; Ir(s) -1.39 0.76 -0.04; Ir(s) 1.39 0.70 -0.10; O(l) -1.37 -2.50 1.21; O(l) 4.17 2.23 1.25; O(l) 4.13 -2.43 1.24"}, "notes": ["Some of the clean face's values are from a cell of another width."], "run_times": ["a search for a fragment's layers with the learned potential PET-MAD (179 atoms): 2,130 s on 16 vCPUs (AMD EPYC).", "anneals by molecular dynamics, and relaxations with a learned potential, and not DFT (158 atoms): 141 s on one shared H100.", "relaxations with a learned potential, and not DFT, 2 runs (158 to 159 atoms): 1 s each on one shared H100.", "rev-vdW-DF2 relaxation of a slab in our DFT code, 8 runs (158 to 159 atoms): 141 to 243 s each on 16 vCPUs (AMD EPYC).", "a run of our DFT code that needed more memory, 3 runs (158 to 159 atoms): 214 to 379 s each on 16 vCPUs (AMD EPYC).", "rev-vdW-DF2 single point on a slab in our DFT code, with a search for lower electronic states, 3 runs (158 to 159 atoms): 638 to 740 s each on 32 vCPUs (AMD EPYC).", "a search for a fragment's poses with the learned potential PET-MAD (151 atoms): 61 s on 16 vCPUs (AMD EPYC).", "a search for a fragment's poses among spectators with the learned potential PET-MAD (159 atoms): 178 s on 16 vCPUs (AMD EPYC).", "r²SCAN+rVV10 single point on a slab in our DFT code, with a search for lower electronic states, 2 runs (158 to 159 atoms): 511 to 636 s each on 16 vCPUs (AMD EPYC).", "optB88-vdW single point on a slab in our DFT code, with a search for lower electronic states, 2 runs (158 to 159 atoms): 184 to 246 s each on 16 vCPUs (AMD EPYC, Intel Xeon).", "RPBE single point on a slab in our DFT code, with a search for lower electronic states, 2 runs (158 to 159 atoms): 164 to 211 s each on 16 vCPUs (AMD EPYC, Intel Xeon).", "rev-vdW-DF2 single point on a slab in our DFT code, with a search for lower electronic states (158 atoms): 85 s on 16 vCPUs (AMD EPYC).", "rev-vdW-DF2 force constants of an adsorbate by finite differences in our DFT code (159 atoms): 323 s on 16 vCPUs (AMD EPYC)."]}